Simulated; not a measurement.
{"formula": "Y5P4S", "space_group": "I4/m", "property": "electric field gradients and quadrupole couplings", "method": {"name": "r²SCAN", "program": "dft", "known_error": "In our tests on 74 crystals, 83 quadrupole couplings of various elements lay typically 10% from the measured ones, and within 25% four times in five, though small ones can be far off."}, "notes": ["The gradients are for atoms at rest. Vzz is the tensor's principal value of largest size. A coupling is the size of eQVzz/h, for the isotope's tabulated quadrupole moment Q (Stone, IAEA, INDC(NDS)-0833, 2021). A site's number counts its element's sites in the structure's order."], "caution": "Some of these results are doubtful; see the notes after them.", "structure": {"cell": {"a": 8.939, "c": 5.646}, "sites": [["Y", "2a", 0, 0, 0], ["Y", "8h", 0.1961, 0.3983, 0], ["P", "8h", 0.1005, 0.7015, 0], ["S", "2b", 0, 0, 0.5]], "relaxed_in": "r²SCAN", "starting_structure": "a calculated one from the Alexandria database"}, "values": {"sites": {"Y1": {"Vzz_1e21_V_per_m2": 6.47, "asymmetry": 0.0}, "Y2": {"Vzz_1e21_V_per_m2": 3.17, "asymmetry": 0.08}, "P": {"Vzz_1e21_V_per_m2": -0.48, "asymmetry": 0.32}, "S": {"Vzz_1e21_V_per_m2": -0.21, "asymmetry": 0.0, "Vzz_axis": "along c (towards a neighbouring Y)", "isotope": "33S", "quadrupole_coupling_size_MHz": 0.351, "highest_NQR_line_MHz": 0.176}}}, "ground_state": {"method": "r²SCAN", "program": "dft", "energy_above_hull_meV_per_atom": 0, "magnetic_order": "none"}, "notes_on_the_results": {"notes": ["At S, a coarser mesh of k-points changes the gradient by 6%.", "By Löwdin's projections, S's p orbital along the axis of Vzz holds 1.60 electrons, and the two across it 1.60 each on average. These counts move charge from anions to cations, so they compare only between sites with like neighbours, and to about 0.03 electron. In our tests an imbalance of under 0.2 electron followed the gradient poorly.", "At Y1, Y2 and P, a coarser mesh of k-points may change the gradient by up to a quarter, or by 0.04 × 10²¹ V/m² where it is small."]}, "run_times": {"this_property": ["r²SCAN single point with electric field gradients, 2 runs (10 atoms): 8 s (864 k-points) and 13 s (2,048 k-points) on 16 vCPUs (AMD EPYC).", "r²SCAN single point (10 atoms, 384 k-points): 19 s on 4 vCPUs (AMD EPYC).", "Together these used 6.9 vCPU-minutes."]}}